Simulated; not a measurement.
{"material": "amorphous Ge₂₁Sn₁₂Se₆₇", "family": "selector and phase-change alloys", "design": {"base": "Se", "second": "Ge", "second_percent": 21, "third": "Sn", "third_percent": 12, "fourth": null, "fourth_percent": 0}, "nominal_atomic_percent": {"Ge": 21.0, "Se": 67.0, "Sn": 12.0}, "method": "One cell of this glass, which learned potentials quenched from the melt and DFT then relaxed. One cell's values scatter about the glass's. The melts were cooled under a load, which was chosen to bring six trial glasses near their measured densities. So fast a quench leaves more disorder than a real glass has, and the composition may really crystallise or unmix. VASP then calculated the cells in r²SCAN+rVV10 at one k-point, without spin. A cell counts as relaxed if no force is over 0.15 eV/Å. A learned potential proposes how the ions follow a strain or a field, and directions in which it slides are pinned. That can leave one cell's modulus a fifth too high. The moduli are Voigt's averages, an upper bound. Neighbours are counted within 0.4 Å of the sum of their covalent radii but not across four-membered rings, and their means are over the atoms. The mean bond length averages each kind of bond's median. The formation energy is from the elements' crystals and molecules, whose runs had their own cutoff and k-meshes, with no correction. The electrons' responses are plain r²SCAN's. The spectrum is of independent electrons on a finer mesh, with the empty bands raised by HSE06's shift. Tauc's line is fitted where α is 100,000 to 400,000 per cm. The index is at 1550 nm, from that spectrum alone. The index leaves out the defects' absorption, below the Tauc gap or under 0.25 eV in r²SCAN. A nearly gapless cell's index can be a fifth from the others'.", "check_against_measurements": {"summary": "Against measurements on chalcogenide films and glasses, this method's mean error, and its root-mean-square error in a change, were: density 3% low and 4% (32 cases, and 1 with no value); Young's modulus 14% low and 20% (32 cases); index 7% high and 11% (18 cases); dielectric constant κ 4% high and 24% (8 cases, and 2 with no value); Tauc gap 22% low and 29% (27 cases). Over amorphous materials of all sorts, they were 1% high and 2% for 50 bond lengths, and 1% high and 13% for 53 coordination numbers. Between like materials the Tauc gap did no better than predicting no change. There were too few cases to judge dielectric constant κ. No formation energy or thermal conductivity was compared.", "properties": {"density": {"bar": "met", "least_change_taken_as_resolved": "10%"}, "Young's modulus": {"bar": "missed, with an error in a change of 20%, against a bar of 13% and 44% for predicting no change", "least_change_taken_as_resolved": "22%"}, "refractive index": {"bar": "missed, with an error in a change of 11%, against a bar of 3.5% and 22% for predicting no change", "least_change_taken_as_resolved": "13%"}, "mean bond length": {"bar": "missed, with an error in a change of 2.7% among films, against a bar of 2% and 22% for predicting no change", "least_change_taken_as_resolved": "4%"}, "mean coordination number": {"bar": "missed, with an error in a change of 13% (15% among films), against a bar of 10% and 69% for predicting no change", "least_change_taken_as_resolved": "17%"}}, "failed": {"Tauc gap, between like materials": "an error in a change of 29%, against a bar of 9% and 24% for predicting no change"}}, "atoms_in_the_cell": {"Ge": 21, "Se": 67, "Sn": 12}, "density_g_per_cm3": 4.524, "youngs_modulus_gpa": 18.694, "mean_coordination": 2.62, "mean_bond_length_angstrom": 2.445, "formation_energy_ev_per_atom": -0.235, "static_dielectric_constant": 10.404, "refractive_index": 2.604, "tauc_gap_ev": 1.319, "bulk_modulus_gpa": 14.181, "shear_modulus_gpa": 7.301, "electronic_dielectric_constant": 6.611, "hse06_gap_between_levels_at_gamma_ev": 1.478, "failures": [], "structure_from_the_learned_potential": {"cubic_cell_side_angstrom": 14.339, "positions_angstrom": {"Ge": [[9.266, 2.257, 5.233], [10.037, 5.831, 6.13], [5.882, 7.591, 3.718], [13.043, 2.113, 1.985], [8.15, 12.817, 9.354], [4.476, 6.971, 7.184], [13.744, 6.992, 1.6], [5.354, 4.04, 12.286], [12.531, 1.762, 10.793], [1.469, 1.293, 4.143], [3.18, 11.773, 6.555], [11.863, 8.364, 6.183], [7.317, 12.651, 12.226], [1.395, 12.282, 12.092], [6.441, 1.746, 0.33], [7.773, 9.038, 1.826], [0.723, 2.355, 9.013], [10.657, 11.489, 7.408], [2.352, 7.143, 3.907], [0.111, 0.373, 13.407], [3.555, 7.12, 10.986]], "Se": [[5.154, 4.704, 7.161], [4.529, 10.469, 7.967], [9.091, 10.583, 3.026], [6.55, 13.81, 1.132], [0.532, 14.129, 5.796], [5.491, 12.602, 13.779], [5.135, 13.428, 4.166], [1.191, 11.9, 7.839], [4.023, 13.985, 6.184], [0.387, 5.917, 3.504], [1.602, 7.914, 9.831], [4.294, 5.868, 3.363], [13.174, 9.403, 4.512], [0.66, 12.589, 0.013], [2.924, 1.504, 8.752], [10.477, 2.664, 10.031], [9.877, 5.688, 12.996], [11.393, 6.976, 1.972], [0.436, 2.358, 0.333], [5.593, 9.634, 2.511], [12.982, 6.639, 10.258], [11.074, 9.571, 11.397], [7.818, 6.8, 2.609], [12.351, 6.086, 6.598], [12.096, 9.722, 8.1], [1.667, 0.269, 11.661], [0.384, 9.204, 1.346], [12.272, 14.257, 2.42], [6.212, 8.106, 6.008], [8.451, 10.613, 7.014], [8.72, 2.003, 13.962], [2.282, 7.506, 6.311], [0.011, 3.282, 11.086], [2.557, 8.529, 1.913], [14.244, 5.971, 13.901], [8.09, 8.905, 13.843], [2.901, 10.861, 4.435], [8.966, 0.813, 3.39], [7.196, 2.059, 6.404], [3.471, 11.308, 11.635], [8.676, 5.283, 8.018], [11.106, 1.816, 6.634], [0.694, 4.194, 7.497], [12.19, 0.342, 12.659], [8.835, 7.343, 9.101], [12.181, 10.736, 0.665], [10.543, 12.913, 9.288], [7.452, 12.743, 7.117], [6.874, 3.979, 10.48], [13.919, 2.776, 4.085], [3.784, 8.148, 13.056], [6.09, 5.305, 14.065], [3.299, 2.717, 4.553], [7.227, 0.164, 10.718], [9.367, 12.887, 13.402], [11.095, 12.37, 5.25], [5.276, 7.591, 9.419], [5.922, 3.052, 2.234], [9.464, 4.445, 4.314], [4.772, 1.834, 12.992], [3.21, 4.76, 11.403], [9.621, 8.076, 5.455], [13.386, 0.685, 8.833], [11.398, 3.669, 1.527], [2.08, 14.301, 2.392], [7.393, 10.919, 10.628], [14.134, 11.228, 10.773]], "Sn": [[12.385, 0.264, 5.016], [2.415, 10.399, 9.477], [12.383, 4.077, 13.43], [10.631, 7.058, 10.911], [3.028, 3.37, 6.992], [10.065, 10.466, 13.565], [6.496, 1.258, 4.042], [11.351, 9.423, 2.71], [13.886, 8.59, 11.991], [8.927, 3.503, 11.916], [3.384, 5.859, 0.063], [0.758, 12.232, 3.567]]}}, "structure_relaxed_by_dft": {"cubic_cell_side_angstrom": 14.462, "positions_angstrom": {"Ge": [[9.27, 2.241, 5.213], [10.105, 5.843, 6.116], [5.999, 7.555, 3.794], [13.159, 2.147, 2.02], [8.298, 12.959, 9.432], [4.531, 6.945, 7.24], [13.952, 7.088, 1.589], [5.426, 4.13, 12.456], [12.583, 1.802, 10.89], [1.438, 1.278, 4.24], [3.147, 11.922, 6.673], [11.913, 8.425, 6.195], [7.46, 12.763, 12.333], [1.209, 12.42, 12.072], [6.486, 1.785, 0.349], [7.858, 9.073, 1.867], [0.653, 2.37, 9.075], [10.759, 11.589, 7.404], [2.465, 7.164, 3.908], [0.104, 0.417, 13.506], [3.625, 7.188, 11.054]], "Se": [[5.132, 4.66, 7.278], [4.668, 10.591, 7.931], [9.231, 10.626, 3.008], [6.642, 13.95, 1.079], [0.47, 14.225, 5.872], [5.573, 12.783, 13.828], [5.161, 13.443, 4.281], [1.285, 12.038, 8.18], [4.014, 14.12, 6.257], [0.518, 5.927, 3.442], [1.683, 8.061, 9.901], [4.396, 5.861, 3.372], [13.263, 9.492, 4.545], [0.637, 12.738, 14.403], [2.856, 1.5, 8.803], [10.53, 2.744, 10.182], [10.088, 5.706, 13.117], [11.589, 7.024, 1.963], [0.462, 2.37, 0.381], [5.695, 9.647, 2.661], [13.194, 6.849, 10.3], [11.099, 9.576, 11.499], [7.929, 6.827, 2.62], [12.418, 6.138, 6.597], [12.151, 9.786, 8.116], [1.599, 0.295, 11.693], [0.484, 9.297, 1.411], [12.318, 14.445, 2.488], [6.369, 7.947, 6.101], [8.52, 10.77, 7.035], [8.786, 2.186, 14.226], [2.343, 7.46, 6.32], [14.37, 3.356, 11.131], [2.668, 8.66, 1.975], [14.392, 6.159, 13.953], [8.161, 8.948, 14.0], [2.729, 10.947, 4.597], [8.973, 0.786, 3.358], [7.185, 2.028, 6.358], [3.301, 11.355, 11.84], [8.777, 5.288, 8.033], [11.093, 1.83, 6.666], [0.623, 4.209, 7.541], [12.277, 0.423, 12.806], [9.036, 7.312, 9.162], [12.3, 10.792, 0.648], [10.698, 12.969, 9.336], [7.565, 12.915, 7.183], [6.969, 4.096, 10.654], [13.998, 2.798, 4.148], [3.974, 8.203, 13.098], [6.127, 5.349, 14.281], [3.253, 2.737, 4.638], [7.465, 0.192, 10.872], [9.479, 12.931, 13.585], [11.227, 12.509, 5.265], [5.329, 7.62, 9.445], [5.855, 2.986, 2.298], [9.469, 4.444, 4.313], [4.851, 1.892, 13.095], [3.256, 4.842, 11.569], [9.685, 8.092, 5.438], [13.402, 0.72, 8.908], [11.574, 3.746, 1.472], [2.011, 14.419, 2.471], [7.521, 11.054, 10.692], [13.93, 11.49, 10.854]], "Sn": [[12.46, 0.316, 5.088], [2.708, 10.434, 9.533], [12.662, 4.139, 13.541], [10.822, 7.026, 10.99], [2.964, 3.39, 7.072], [10.155, 10.499, 13.704], [6.489, 1.149, 4.031], [11.497, 9.464, 2.694], [13.906, 8.897, 12.04], [8.997, 3.556, 12.094], [3.4, 5.961, 0.043], [0.637, 12.358, 3.64]]}}, "run_times": ["melt and quench on a learned NEP in LAMMPS, and an anneal on PET-MAD-S 1.6, 6 runs (100 atoms): 901 to 938 s each on 4 vCPUs (AMD EPYC).", "r²SCAN+rVV10 relaxation in VASP, 6 runs (100 atoms): 411 to 2,035 s each on 16 vCPUs (AMD EPYC).", "r²SCAN response to a field in VASP, 4 runs (100 atoms): 1,287 to 2,552 s each on 16 vCPUs (AMD EPYC).", "r²SCAN+rVV10 force constants in VASP, 4 runs (100 atoms): 500 to 876 s each on 16 vCPUs (AMD EPYC).", "r²SCAN+rVV10 elastic constants in VASP, 6 runs (100 atoms): 690 to 1,706 s each on 16 vCPUs (AMD EPYC, Intel Xeon).", "HSE06 levels in VASP, 4 runs (100 atoms): 242 to 1,123 s each on 16 vCPUs (AMD EPYC).", "r²SCAN optical spectrum in VASP, 4 runs (100 atoms): 397 to 886 s each on 16 vCPUs (AMD EPYC, Intel Xeon)."]}